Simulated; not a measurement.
{"property": "binding of a point defect to a dislocation", "host": "SiC", "host_structure": "4H", "dislocation": "basal 30° Shockley partial", "burgers_vector": "1/3⟨1-100⟩, 1.78 Å long", "line": "⟨11-20⟩", "glide_plane": "(0001)", "core": "C core", "form": "glide set, with its core atoms paired along the line", "defect": "Al in place of Si", "series": ["Substitutes for Si, and its vacancy, at the basal 30° Shockley partial (C core) in 4H-SiC, by defect", "Al in place of Si at the dislocations of 4H-SiC, by dislocation"], "definition": "The defect's energy in the perfect crystal less that at its best place found at the core, each over the same cell without it, so that a positive value means attraction. The defect is defined by the atoms added and removed, and may take any shape. The main value has the Fermi level at the middle of each method's own gap, and on each side the charge that HSE06 makes stable there, among those found. The cores' own bands keep their filling.", "cell": "A periodic cell of 896 atoms, 12.3 Å long along the line, has two straight dislocations of opposite sign, joined by a ribbon of single Shockley stacking fault. Each lies 17 Å from the nearest other, and the cell was strained to cancel its mean stress, except along the line. The two cores are chemically unlike. One dislocation takes the defect.", "method": "Plane-wave PAW DFT in our DFT code, at 0 K, with no vibrations or spin–orbit coupling. Every run has a cutoff of 330 eV (the middle of its fade, and below the program's default for many elements) and Gaussian smearing of 0.01 eV. r²SCAN relaxed the structures, at its own lattice. The values in HSE06 and a dielectric-dependent r²SCAN hybrid (15.1% exact exchange, which is 1/ε∞ in r²SCAN) are single points on those. Each supercell's energy follows our DFT code's search for lower electronic states, magnetic ones included. The reference is a perfect supercell of 896 atoms with the same length along the line. Forces are under 0.02 eV/Å, at the k-point (¼, ¼, ¼). Charged cells have Kumagai and Oba's correction, with r²SCAN's static permittivity (a mean of 10.0), and the two cells are aligned by the potential at the atoms farthest from the cores. A charge counts only where our own test finds its carriers bound to the defect, and not spread through the cell or along a core. A carrier that only a hybrid's own relaxation would trap is missed.", "search": "At the core the learned potential PET-MAD made 68 relaxations, from unlike sites and from random leaps. At each charge of the main search another learned potential relaxed 48 starts. DFT relaxed 16 structures: the lowest of those and some sites picked for their strain or bonding, and at other charges its own lowest and some with a bond opened. The perfect crystal was searched likewise, with 6 in DFT.", "known_errors": "This kind of calculation missed its small check against measurements. In Si, r²SCAN binds neutral O 44% and neutral B 90% more strongly than measured, and neutral Au 53% more weakly, though measurements average over sites. A weaker check of sites, mostly against images of nitride alloys, passed with 9 of 10: in eight cases in GaN, AlN and diamond (four from one experiment) r²SCAN puts the solute on the observed side of the core, as its size alone would, and in GaN it picks the dislocation that gathers more Al, but not the one that gathers more Mg. Binding energies in other hosts, and the charge levels, are unchecked. In 15 repeats, a cell with 1.8 times the atoms changed r²SCAN's binding by 0.025 eV (3%) on average, and by up to 0.08 eV (20%) for a charged dopant in GaAs. In 5, a longer line changed it by 0.016 eV (1%) on average. In 29 random cases, two searches from different seeds, one twice as wide and neither with exchanges of atoms, gave main values within 0.05 eV in 25. For a vacancy and an interstitial in SiC they differed by 0.6 and 0.7 eV (19 and 66%). In 6 cases the energy at some charge differed by over 0.1 eV, so the other charges and the levels are less sure. On 67 bindings in 14 semiconductors, r²SCAN in VASP differed by 0.024 eV (2%) on average, and at most by 0.18 eV (43%), for Cu in InP. That leaves out five in which VASP ended in another spin state, and those in which it gave no value. In 58 tests of r²SCAN, PBEsol and RPBE on small cells, these settings gave forces within 0.5% of those at 600 eV with the default cores.", "charge": {"at_the_core": -1, "in_the_perfect_crystal": -1}, "binding_energy_eV": {"r²SCAN": 0.37, "HSE06": 0.38, "dielectric-dependent r²SCAN hybrid": 0.39}, "agreement": "All find attraction. They span 0.02 eV, or 5% of their mean size.", "by_charge": {"+1": {"r²SCAN at the core": "changes the other dislocation's bonds, probably by passing carriers to it", "r²SCAN in the perfect crystal": "leaves holes in a band"}, "0": {"r²SCAN at the core": "4 C at 1.96–2.17 Å, 1.0 μB", "r²SCAN in the perfect crystal": "leaves holes in a band"}, "−1": {"r²SCAN at the core": "4 C at 1.95–2.06 Å, 0.0 μB", "r²SCAN in the perfect crystal": "4 C at 1.97–1.98 Å, 0.0 μB", "binding_eV": {"r²SCAN": 0.37, "HSE06": 0.38}}}, "charge_levels": {"about": "Transitions between the charges that count, in eV above the perfect crystal's valence edge, so with no shallow, hydrogen-like ones. HSE06 has only the charges that r²SCAN makes stable in or near its gap, at the core or in the crystal. The core's are given only within the window in which the clean core stays neutral, as judged by the clean array's bands and by opening a bond to trap two carriers. Here it's narrowed by a deeper trap, which separate runs found by relaxing a guest's charged form without the guest.", "r²SCAN": {"crystal's_gap": 2.61, "in_the_perfect_crystal": "none found", "window": [0.44, 1.7], "at_the_core": "none found", "binding_eV_with_the_Fermi_level_at_the_window's_ends": [0.37, 0.37]}, "HSE06": {"crystal's_gap": 3.14, "in_the_perfect_crystal": "none found", "window": [0.46, 2.39], "at_the_core": {"0/−1": 0.6}, "binding_eV_with_the_Fermi_level_at_the_window's_ends": [0.52, 0.38]}}, "by_place": {"about": "r²SCAN's binding at each unlike place that it relaxed, with the charge −1 there and in the perfect crystal. The crystal has hexagonal and cubic sites, and the reference is the lower, so a place of the other sort includes their difference.", "columns": ["x from the core's middle (Å)", "y", "the clean site's volume (% over the crystal's)", "nearest atoms", "binding (eV)"], "rows": [[-0.5, 2.7, 6.1, "4 C at 1.95–2.06 Å", 0.37], [1.5, 0.3, 11.6, "4 C at 2.00–2.04 Å", 0.35], [-0.4, 2.7, 4.2, "4 C at 1.95–2.06 Å", 0.33], [-1.6, 0.2, 9.1, "4 C at 1.99–2.03 Å", 0.25], [-8.5, 7.9, -0.7, "4 C at 1.98–1.99 Å", 0.04, "between the dislocations"], [1.6, 0.3, 1.2, "4 C at 1.91–2.01 Å", -0.21], [-4.4, 0.3, -3.1, "4 C at 1.90–1.99 Å", -0.35]]}, "structures_in_r²SCAN": {"about": "Of the main states. Atoms are given in Å from the guest, with z along the line, and at the core y normal to (0001). The crystal's nearest neighbours are 1.89 Å apart. A Löwdin charge depends on its basis, and suits only a comparison of the two places.", "clean_core": {"period_ang": 6.16, "in_6.16_ang_of_line": {"rings_of_3_4_5_or_7_atoms": {"5": 3}, "atoms_without_their_four_usual_neighbours": {"C bonded to 1 C and 3 Si": 2}}, "shortest_and_longest_bonds_ang": {"Si–C": [1.81, 1.98], "C–C": [1.74, 1.74]}, "least_and_greatest_bond_angle_deg": [89, 128]}, "at_the_core": {"ang_from_the_core's_middle": 2.8, "side": "away from the extra half-plane (stretched)", "clean_site's_Voronoi_volume_percent_over_the_crystal's": 6.1, "clean_site's_neighbours": {"C": 4}, "electron's_potential_energy_at_the_clean_site_over_the_far_atoms'_eV": -0.25, "nearest_atoms": "4 C at 1.95–2.06 Å", "ang_off_its_site": 0.03, "host_atoms_that_moved_over_0.3_bonds": 0, "Lowdin_charge_e": 0.82, "moment_added_to_the_cell_muB": 0.0, "charge_correction_eV": 0.07, "atoms": ["Al 0.00 0.00 0.00", "C -1.01 -0.60 1.55", "C 0.00 2.02 0.04", "C 1.92 -0.61 0.33", "C -1.00 -0.64 -1.68", "Si -1.20 -2.44 1.26", "Si 2.74 0.06 -1.22", "Si -0.01 0.01 -3.07", "Si -0.01 0.01 3.07", "Si -2.74 0.08 1.44", "Si 0.90 2.59 -1.46", "Si -1.77 2.60 -0.03", "Si 0.90 2.59 1.59", "Si -2.74 0.06 -1.67", "Si 2.02 -2.45 0.70", "Si 2.76 0.07 1.83", "Si -1.14 -2.47 -2.02", "C 1.84 -0.56 -2.78"]}, "in_the_perfect_crystal": {"nearest_atoms": "4 C at 1.97–1.98 Å", "ang_off_its_site": 0.0, "host_atoms_that_moved_over_0.3_bonds": 0, "Lowdin_charge_e": 0.83, "moment_added_to_the_cell_muB": 0.0, "charge_correction_eV": 0.07, "atoms": ["Al 0.00 0.00 0.00", "C -0.93 -0.66 1.61", "C -0.93 -0.66 -1.61", "C 1.86 -0.66 0.00", "C 0.00 1.98 0.00", "Si -0.02 -0.01 -3.07", "Si -0.02 -0.01 3.07", "Si 2.67 -0.01 -1.53", "Si -2.66 -0.01 -1.55", "Si 2.67 -0.01 1.53", "Si -2.66 -0.01 1.55", "Si 1.76 2.52 0.00", "Si -0.88 2.52 -1.53", "Si -0.88 2.52 1.53", "Si 1.79 -2.51 0.00", "Si -0.90 -2.51 -1.55", "Si -0.90 -2.51 1.55"]}}, "run_times": ["r²SCAN relaxation of the host alone in the dipole's cell, with a search for lower electronic states, in our DFT code (896 atoms): 552 s on 32 vCPUs (AMD EPYC).", "a search of a defect's sites and shapes, with the learned potential PET-MAD, 2 runs (896 atoms): 149 to 186 s each on 16 vCPUs (Intel Xeon).", "r²SCAN relaxation of the defect in the dipole's cell, with a search for lower electronic states, in our DFT code, 16 runs (896 atoms): 652 to 5,489 s each on 32 vCPUs (AMD EPYC, Intel Xeon).", "relaxations with a learned potential, and not DFT, 6 runs (896 atoms): 6 to 21 s each on one shared H100.", "HSE06 single point of the defect in the dipole's cell, with a search for lower electronic states, in our DFT code, 2 runs (896 atoms): 58 to 67 s each on one H200.", "HSE06 single point of the host alone in the dipole's cell, with a search for lower electronic states, in our DFT code (896 atoms): 57 s on one H200.", "r²SCAN relaxation of carriers that the clean core traps, in the dipole's cell, with a search for lower electronic states, in our DFT code, 2 runs (896 atoms): 652 to 792 s each on 32 vCPUs (AMD EPYC).", "HSE06 single point of carriers that the clean core traps, in the dipole's cell, with a search for lower electronic states, in our DFT code (896 atoms): 57 s on one H200.", "dielectric-dependent r²SCAN hybrid single point of the defect in the dipole's cell, with a search for lower electronic states, in our DFT code (896 atoms): 85 s on one H200.", "dielectric-dependent r²SCAN hybrid single point of the host alone in the dipole's cell, with a search for lower electronic states, in our DFT code (896 atoms): 78 s on one H200.", "r²SCAN relaxation of the host alone in the perfect supercell, with a search for lower electronic states, in our DFT code (896 atoms): 455 s on 32 vCPUs (AMD EPYC).", "r²SCAN relaxation of the defect in the perfect supercell, with a search for lower electronic states, in our DFT code, 6 runs (896 atoms): 546 to 1,574 s each on 32 vCPUs (AMD EPYC, Intel Xeon).", "HSE06 single point of the defect in the perfect supercell, with a search for lower electronic states, in our DFT code (896 atoms): 64 s on one H200.", "HSE06 single point of the host alone in the perfect supercell, with a search for lower electronic states, in our DFT code (896 atoms): 61 s on one H200.", "dielectric-dependent r²SCAN hybrid single point of the defect in the perfect supercell, with a search for lower electronic states, in our DFT code (896 atoms): 81 s on one H200.", "dielectric-dependent r²SCAN hybrid single point of the host alone in the perfect supercell, with a search for lower electronic states, in our DFT code (896 atoms): 88 s on one H100."]}